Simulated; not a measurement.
{"formula": "CeSi", "space_group": "Pnma", "property": "relaxed structure and ground state", "method": {"name": "PBE+D3", "program": "dft", "in_general": "The crystal is relaxed with density functional theory in a plane-wave PAW code, using PBE+D3, with spin. That is PBE, a GGA functional, with the D3(BJ) correction for dispersion forces. DFT starts from a learned potential's guess (PET-MAD or PET-OMat) where that lies near the starting structure, and from the starting structure too where the guess goes far. A few collinear magnetic orders are tried wherever a moment survives, and the relaxation keeps the starting symmetry unless such an order lowers it. All this is at 0 K, for perfectly ordered crystals, without zero-point energy, spin–orbit coupling or a Hubbard U."}, "notes": ["Ce's 4f electrons are in the valence. Functionals often place such levels poorly, and we haven't tested PBE+D3 on them."], "caution": "Some of these results are doubtful; see the notes after them.", "structure": {"cell": {"a": 8.1, "b": 3.829, "c": 5.761}, "sites": [["Ce", "4c", 0.181, 0.25, 0.1143], ["Si", "4c", 0.0348, 0.25, 0.6228]], "relaxed_in": "PBE+D3", "starting_structure": "a measured one from the Crystallography Open Database", "before_relaxation": {"space_group": "Pnma", "cell": {"a": 8.3, "b": 3.955, "c": 5.952}, "sites": [["Ce", "4c", 0.1794, 0.25, 0.113], ["Si", "4c", 0.0336, 0.25, 0.6205]]}}, "values": {"volume_Å3_per_atom": 22.33, "density_g_per_cm3": 6.25, "formation_energy_eV_per_atom": -0.647, "band_gap_eV": 0.0, "magnetic_order": "ferromagnetic", "net_spin_moment_μB_per_formula_unit": 0.67, "largest_atomic_spin_moment_μB": 0.53}, "measured": ["Measured at an unlisted temperature: a = 8.300 Å, b = 3.955 Å and c = 5.952 Å (Schobinger-Papamantellos and Buschow, Journal of Magnetism and Magnetic Materials 130, 242, 1994; COD 1528027). The relaxed volume is 8.6% smaller. In the measured cell, the relaxed fractional coordinates put every atom within 0.02 Å of its measured place."], "notes_on_the_results": {"notes": ["Relaxed CeSi: space group Pnma, 8 atoms in the primitive cell, 22.33 Å³ per atom, 6.25 g/cm³", "Neighbours: Ce has 7 Si at 2.99 to 3.17 Å and 8 Ce (4 at 3.63, 2 at 3.74 and 2 at 3.83 Å). Si has 2 Si at 2.45 Å (103° apart) and 7 Ce at 2.99 to 3.17 Å.", "Formation energy: −0.647 eV per atom, from fcc Ce (space group Fm-3m) and Si (space group Fd-3m).", "Magnetism: undecided, since the lowest states are too close to rank with confidence. One has opposed spins and no net moment, and the results here are for another, which is ferromagnetic, with a net moment of 0.67 μB per formula unit (μ₀M = 0.176 T). The moments within atomic spheres, whose radii are about 0.4 of each atom's shortest bond and so grow with it, are Ce 0.53 μB. DFT often gives a metal weak moments that the real one lacks, so these may not be real.", "This is the lowest state found from 14 collinear starts. On the structure relaxed from parallel spins, rougher runs with fewer k-points give the states these energies in meV per Ce, by the share of Ce–Ce pairs that are opposed: parallel, 0; half at 3.63 Å, none at 3.74 Å and half at 4.34 Å, +3.2; half at 3.63 Å, half at 3.74 Å and none at 4.34 Å (0.3 μB on Ce), +5.6; none at 3.63 Å, all at 3.74 Å and all at 4.34 Å (0.3 μB on Ce), +5.8; all at 3.63 Å, none at 3.74 Å and all at 4.34 Å (0.3 μB on Ce), +6.1. With the full k-points, and relaxed only where that promised a gain, the best other state lies 2.7 meV per Ce higher. The list leaves out further states, from +6.2 up.", "Band gap (PBE+D3): none, so it is a metal. The density of states at the Fermi level, averaged over about 0.1 eV, is 2.68 per eV per atom. Its spin polarisation is 51%, in favour of the majority spin."]}, "run_times": {"this_calculation": ["PBE+D3 single point, 12 runs (8 atoms): from 4 s (200 k-points, light settings) to 7.2 min (200 k-points, spin-polarised, light settings) on 4 vCPUs, summing to 15 min.", "PBE+D3 single point, 10 runs (spin-polarised): from 18 s (16 atoms, 96 k-points, light settings) to 2.1 min (16 atoms, 240 k-points) on 16 vCPUs, summing to 6.0 min.", "PBE+D3 relaxation (8 atoms, 210 k-points, spin-polarised, 6 steps): 43 s on 16 vCPUs (AMD EPYC).", "PBE+D3 single point with band energies (8 atoms, 480 k-points, bands at 240 k-points, spin-polarised): 57 s on 16 vCPUs (Intel Xeon).", "s-dftd3, D3 dispersion energies at several volumes (8 atoms): 1 s on 4 vCPUs (Intel Xeon).", "Together these used 3.0 vCPU-hours."]}}